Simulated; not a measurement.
{"fragment": "SiH3SiH2", "formula": "Si2H5", "covered_by": "Br*, 12 in the cell, or 8.8 a nm²", "face": "C54-TiSi₂(111)", "about": "Part of a network of reactions for the thermal atomic layer deposition of TiSi2 on itself. The slab was cut from the crystal at rev-vdW-DF2's lattice (a = 4.805, b = 8.267, c = 8.541 Å), and is 6.9 Å thick, with its lowest 42% of atoms held and Si outermost. In rev-vdW-DF2 it had the lowest surface energy of 26 endings of 9 low-index faces that aren't polar, each in its smallest cell, at chemical potentials midway between those of the film's equilibria with its two neighbouring solids. In rev-vdW-DF2's tests of this slab with Cl, CO and an adatom, a finer k-mesh than the energies' moved an energy of adsorption by up to 0.01 eV (1.1%), a wider cell (where the site was the same) by 0.006 eV (0.5%), and more held layers by 0.04 eV (3.5%), where the percentages are of those energies' mean size. The film is taken to be this form of the crystal, though it may grow in another, or be amorphous.", "method": "Plane-wave PAW DFT in our DFT code. rev-vdW-DF2 made the structures and vibrations, from starts that learned potentials proposed, and r²SCAN+rVV10, optB88-vdW and RPBE are single points on those structures. optB88-vdW is close kin to rev-vdW-DF2, so their agreement shows little. RPBE has no dispersion, so it binds large fragments too weakly, to the slab and to each other. A star marks what is adsorbed. Energies are electronic, with no zero-point energy unless they say so. PET-MAD ran with D3 dispersion. The slab is Ti24Si48, with its lowest 30 atoms held, in a cell of 1.36 nm² by 25 Å, with a dipole correction. Its k-mesh is 2×2 shifted for structures and 3×3 for energies, which are extrapolated from a Gaussian smearing of 0.2 eV. Each energy had a search for lower electronic states. rev-vdW-DF2's also tested for a magnet, and the other methods have spin only where it found one. In a bond or a structure the slab's atoms are marked (s) and the layer's (l), and z is from the slab's highest atom under the layer alone. Atoms count as bonded within 1.22 times the sum of their covalent radii plus 0.1 Å, and hollows of different stacking aren't told apart. Wavenumbers are with the slab held still, so by the reduced mass the stretch of a bond to one of its atoms is too low, by up to about half where that atom is much the lighter. The layer is held still too, so the stretch of a heavy atom's bond to one of its light atoms can be several times too low. The layer's copies are spectators, and whatever the equation names is added to them. Every structure has that same count, which stay whole on the slab but are arranged anew, and its energy is taken against the layer alone, as its own search arranged it, which needn't be the lowest way. What is added can squeeze the spectators into the rest of a small cell, which can cost more than on a wide face at this coverage. Only a metal atom that is added, bare or in a complex, may bond to spectators, and not if one of its ligands is their like. Any other bond to one counts as another species, and so as another step. Whether such a layer would form, or last at a process's temperature, isn't tested here.", "the_layer_alone_in_rev-vdW-DF2": {"copies_by_their_bonds": {"Br to 1 Si and 1 Ti": 5, "Br to 1 Si": 4, "Br to 1 Si and 2 Ti": 2, "Br to 2 Si and 1 Ti": 1}, "it_rebuilds_the_face": "It moves atoms of the slab by up to about 1.8 Å."}, "known_errors": ["Against 9 binding energies of H, O and small molecules on Ru, Rh and Ir, derived from measurements, the mean absolute error was 0.33 eV (29% of the mean size) in rev-vdW-DF2, 0.49 (43%) in r²SCAN+rVV10, 0.33 (29%) in optB88-vdW and 0.29 (25%) in RPBE. In rev-vdW-DF2, all of them were too strong. RPBE's error is mostly that of NH₃ and two alkanes, which it binds too weakly or not at all. In rev-vdW-DF2, 7 differences between them of over 0.2 eV (0.61 on average) were 25% off, and 100% had the right sign. So rev-vdW-DF2 missed our pass mark (0.2 eV and 25%, with differences under 50% off and 85% right in sign). Trends between faces are barely tested. No measured case had a halogen, a precursor or a large ligand, or was on Mo or a compound.", "That check is of clean faces. Among spectators only two values were checked, water's binding among O on Ru and CO's barrier to burning among O on Rh (with 0.44 of a layer, against the measured 0.5), and the mean absolute error was 0.18 eV (20% of the mean size) in rev-vdW-DF2, 0.33 (37%) in r²SCAN+rVV10, 0.18 (21%) in optB88-vdW and 0.27 (30%) in RPBE. These are too few for a pass.", "A lower arrangement may exist. A fragment that is no step's reactant has seldom had such a start.", "Of 161 random states and tops on covered faces, a search twice as long from another seed found one lower by over 0.1 eV for 29 (18%), by 1.12 eV at most, and only a higher one for 25. It found one for 1 of the 2 that had none.", "In 14 random cases with no spin in the narrower cells, VASP's r²SCAN+rVV10 gave the saddles' heights over their two ends within 0.008 eV of this program's on average (1.0% of their mean size), and 0.04 eV at worst."], "search": "The learned potential PET-MAD relaxed 68 starts, and then 32 changes to the lowest. Some were set aside, as a spectator rose out of contact with the slab (29 starts); it bonded to a spectator (6 starts); one of the slab's atoms left its site (5 starts); it broke up (2 starts). Another learned potential relaxed the lowest again. DFT relaxed 5 of the proposed structures.", "reaction": "2 SiH4(g) → SiH3SiH2* + 1.5 H2(g)", "its_energy_eV": {"covered": {"rev-vdW-DF2": 0.34, "r²SCAN+rVV10": 0.52, "optB88-vdW": 0.42, "RPBE": 1.72, "range": "1.38 eV, 184% of their mean size (0.18 eV without RPBE)", "signs": "agree"}, "clean": {"rev-vdW-DF2": -0.53, "r²SCAN+rVV10": -0.53, "optB88-vdW": -0.48, "RPBE": 0.12}}, "rise_from_the_clean_face_eV": {"rev-vdW-DF2": 0.87, "r²SCAN+rVV10": 1.05, "optB88-vdW": 0.9, "RPBE": 1.6, "range": "0.73 eV, 66% of their mean size (0.18 eV without RPBE)", "signs": "agree"}, "in_rev-vdW-DF2": {"bonded": "Si to 2 Si and 1 Ti; H to 1 Ti", "bonded_on_the_clean_face": "Si to 1 Si and 1 Ti; H to 1 Ti", "bonds_to_the_slab_Å": {"Si1–Si(s)": [2.38, 2.77], "Si1–Ti(s)": [3.06], "H2–Ti(s)": [1.98]}, "own_bonds_Å": {"Si1–H2": 1.57, "Si1–H3": 1.49, "Si1–Si4": 2.37, "Si4–H5": 1.49, "Si4–H6": 1.49, "Si4–H7": 1.5}, "bader_charge_e": 0.09, "bader_charges_e": {"Si1": 1.2, "H2": -0.64, "H3": -0.62, "Si4": 2.06, "H5": -0.63, "H6": -0.64, "H7": -0.64}, "work_function_eV": {"the_layer_alone": 5.2, "with_it": 5.06}, "wavenumbers_cm-1": "77 86 106 157 179 267 411 474 501 534 703 747 831 901 910 1040 1657 2136 2149 2161 2177", "to_the_nearest_spectators_Å": ["H3–Br(l) 2.54", "Si1–Br(l) 3.10", "Si1–Br(l) 3.41"], "structure_Å": "Si1 0.00 0.00 0.93; H2 0.47 -1.32 0.20; H3 -1.47 -0.03 1.17; Si4 0.91 0.06 3.11; H5 0.97 -1.28 3.75; H6 2.26 0.71 3.12; H7 -0.06 0.93 3.83; Ti(s) 0.08 -1.53 -1.72; Si(s) -0.92 0.79 -1.57; Si(s) 0.66 2.01 -0.17; Br(l) -3.65 0.02 -0.14; Br(l) 2.99 0.14 0.13; Br(l) -1.31 -3.01 1.85"}, "doubts": ["Some of these results are doubtful; see the notes after them."], "notes_on_the_results": {"doubts": ["SiH3SiH2*, with the layer, moves an atom of the slab by about 1.81 Å, so it doesn't simply lie on the face as that was cut.", "In rev-vdW-DF2 1 of 5 starts of SiH3SiH2* didn't stay as they were. The lowest of those moved an atom of the surface by 2.4 Å, 0.03 eV below the given state, which may be short-lived.", "The layer itself may not last. In rev-vdW-DF2 a structure of it in which one of the slab's atoms left its site lay 0.65 eV lower, and was set aside."]}, "run_times": ["a search for a fragment's layers with the learned potential PET-MAD (96 atoms): 2,700 s on 16 vCPUs (AMD EPYC).", "anneals by molecular dynamics, and relaxations with a learned potential, and not DFT (84 atoms): 110 s on one shared H100.", "relaxations with a learned potential, and not DFT, 2 runs (84 to 91 atoms): 2 to 3 s each on one shared H100.", "rev-vdW-DF2 relaxation of a slab in our DFT code, 10 runs (84 to 91 atoms): 79 to 353 s each on 16 vCPUs (AMD EPYC, Intel Xeon).", "rev-vdW-DF2 single point on a slab in our DFT code, with a search for lower electronic states, 5 runs (84 to 91 atoms): 20 to 773 s each on 16 vCPUs (AMD EPYC, Intel Xeon).", "a search for a fragment's poses with the learned potential PET-MAD (79 atoms): 205 s on 16 vCPUs (AMD EPYC).", "a search for a fragment's poses among spectators with the learned potential PET-MAD (91 atoms): 474 s on 16 vCPUs (AMD EPYC).", "r²SCAN+rVV10 single point on a slab in our DFT code, with a search for lower electronic states, 2 runs (84 to 91 atoms): 221 to 273 s each on 16 vCPUs (Intel Xeon).", "optB88-vdW single point on a slab in our DFT code, with a search for lower electronic states, 2 runs (84 to 91 atoms): 78 to 135 s each on 16 vCPUs (Intel Xeon).", "RPBE single point on a slab in our DFT code, with a search for lower electronic states, 2 runs (84 to 91 atoms): 40 to 41 s each on 16 vCPUs (AMD EPYC).", "rev-vdW-DF2 force constants of an adsorbate by finite differences in our DFT code, 2 runs (91 atoms): 357 to 1,164 s each on 16 vCPUs (Intel Xeon)."]}